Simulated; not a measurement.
{"formula": "BiCoTeO6", "space_group": "P-31c", "property": "effective masses", "method": {"name": "r²SCAN+U without spin–orbit coupling or phonons, as the bare bands' conductivity masses, averaged over each edge's carriers at 300 K", "program": "The DFT code and BoltzTraP2 26.3.1", "known_error": "We have no test on the edges of a gap that may lie between d levels, whose masses depend strongly on the functional and the U."}, "notes": ["A carrier's mass is the harmonic mean over directions.", "The distance to the next band is the least at one k-point, among the states within 0.1 eV of the edge.", "Spin–orbit coupling on its heavy atoms can change the masses markedly.", "Coordinates of k are in the reciprocal axes of the conventional cell.", "The remaining notes are on the crystal's structure and ground state.", "In a compound of low-spin Fe, Co or Ni without moments, the gap in r²SCAN+U can be too wide as well as too narrow.", "With spin–orbit coupling a gap in r²SCAN+U is usually too narrow, so it needn't be nearer the real one than the gap without."], "caution": "Some of these results are doubtful; see the notes after them.", "structure": {"cell": {"a": 5.06, "c": 10.075}, "sites": [["Bi", "2b", 0, 0, 0], ["Co", "2c", "1/3", "2/3", 0.25], ["Te", "2d", "2/3", "1/3", 0.25], ["O", "12i", 0.0029, 0.3726, 0.1442]], "relaxed_in": "r²SCAN+U (U = 2.3 eV on Co)", "starting_structure": "a calculated one from the Alexandria database"}, "values": {"electron_mass_mₑ": 1.3, "electron_masses_by_direction_mₑ": {"in the ab plane": 1.6, "along c": 0.95}, "electron_density_of_states_mass_mₑ": 4.7, "effective_density_of_conduction_states_at_300_K_per_cm3": 2.5e+20, "conduction_bottom_at": "M", "distance_to_the_next_conduction_band_eV": 0.23, "hole_mass_mₑ": 1.5, "hole_masses_by_direction_mₑ": {"in the ab plane": 2.1, "along c": 0.97}, "hole_density_of_states_mass_mₑ": 2.2, "effective_density_of_valence_states_at_300_K_per_cm3": 8.4e+19, "valence_top_at": "Γ", "distance_to_the_next_valence_band_eV": 0.21}, "ground_state": {"method": "r²SCAN+U", "program": "dft", "energy_above_hull_meV_per_atom": 0, "magnetic_order": "none"}, "notes_on_the_results": {"notes": ["With spin–orbit coupling the valence top is at a point near k = (0.67, −0.33, 0.21), so the holes' masses may differ from these."]}, "run_times": {"this_property": ["r²SCAN+U single point with band energies, 5 runs (18 atoms, 256 k-points): from 9 s (bands at 35 k-points) to 35 s (bands at 320 k-points) on 16 vCPUs (AMD EPYC), summing to 97 s.", "BoltzTraP2, band interpolation and Boltzmann transport (18 atoms, 6 bands, 463 irreducible k-points): 5 s on 4 vCPUs (AMD EPYC).", "Together these used 26 vCPU-minutes."]}}